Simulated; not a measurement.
{"formula": "Sr2CrSnO6", "space_group": "P4/mmm", "property": "band gap and magnetic moments under pressure", "method": {"name": "r²SCAN+U (U = 1 eV on Cr), from cells of slightly less and more volume with the shape and atoms relaxed, at 0 K", "program": "dft", "known_error": "In our tests of r²SCAN on nine mostly stiff crystals without moments, the gap's dE/d ln V was on average 1.0 eV from the measured one and its dE/dP 7 meV per GPa, though a soft crystal's error per GPa can be many times that, and those tests say nothing of a magnet's slopes."}, "notes": ["The slopes leave out spin–orbit coupling, which can change them.", "The remaining notes are on the crystal's structure and ground state.", "r²SCAN+U can choose the wrong magnetic order, or give one to a crystal that really has none."], "caution": "Some of these results are doubtful; see the notes after them.", "structure": {"cell": {"a": 3.964, "c": 7.849}, "sites": [["Sr", "2g", 0, 0, 0.2323], ["Cr", "1c", 0.5, 0.5, 0], ["Sn", "1d", 0.5, 0.5, 0.5], ["O", "2e", 0, 0.5, 0.5], ["O", "2f", 0, 0.5, 0], ["O", "2h", 0.5, 0.5, 0.2366]], "relaxed_in": "r²SCAN+U (U = 1 eV on Cr)", "starting_structure": "a calculated one from the Alexandria database"}, "values": {"gap_slope_with_pressure_meV_per_GPa": 2.6, "gap_slope_with_log_volume_eV": -0.45, "least_direct_gap_slope_with_log_volume_eV": -0.3, "log_moment_slope_with_log_volume": 0.56, "hydrostatic_bulk_modulus_GPa": 175}, "ground_state": {"method": "r²SCAN+U", "program": "dft", "energy_above_hull_meV_per_atom": 65, "band_gap_eV": 0.68, "band_gap_with_spin_orbit_eV": 0.68, "magnetic_order": "antiferromagnetic"}, "notes_on_the_results": {"notes": ["With 2% less and more volume (steps of 0.02 in ln V), and the shape and atoms relaxed, in the same magnetic order, the pressure changes by +3.66 and −3.34 GPa, which is a bulk modulus of 175 GPa. Each 1% of volume changes a by 0.33% and c by 0.33%.", "The r²SCAN+U gap changes by +9 meV when squeezed and by −9 meV when stretched, so dE/d ln V is −0.45 eV and dE/dP is 2.6 meV per GPa.", "The least direct gap changes by +6 meV when squeezed and by −6 meV when stretched, so its dE/d ln V is −0.30 eV and its dE/dP is 1.7 meV per GPa.", "The integral of the spin density's size, which is 0.23 μB per atom, changes by −1.09% when squeezed and by +1.16% when stretched, so d ln m/d ln V is 0.56.", "A slope of under 1 eV in the volume is within the method's error, so even its sign is unsure.", "The remaining notes are on the crystal's structure and ground state.", "In our tests on oxides of tetravalent or pentavalent Cr, so narrow a gap in r²SCAN with a U was typically a quarter of HSE06's. So it may be several times too narrow, though the only one that we could set against measurement was too wide."]}, "run_times": {"this_property": ["r²SCAN+U relaxation in a fixed cell, 6 runs (20 atoms, 147 k-points, spin-polarised): from 21 s (1 step) to 49 s (4 steps) on 16 vCPUs (Intel Xeon), summing to 3.5 min.", "r²SCAN+U single point with band energies, 3 runs (20 atoms, 147 k-points, spin-polarised): from 15 s (bands at 28 k-points) to 22 s (bands at 48 k-points) on 16 vCPUs (Intel Xeon), summing to 58 s.", "Together these used 72 vCPU-minutes."]}}